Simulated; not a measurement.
{"title": "Selective deposition: MoO₂Cl₂ [dichlorodioxomolybdenum] on a layer of the inhibitor aniline on bare WC(0001), ending in W", "layer": {"each_molecule_binds_by": "aniline → C₆H₆N* + ½ H₂", "molecules_in_the_full_cell": 3, "molecules_per_nm2": 3.4, "note": "The layer is taken as given here, whether or not it would form and last at a process's temperature."}, "notation": "A star marks what is bound to the surface, and an inhibitor's group is written as its formula in square brackets.", "series": [{"series": "Selective deposition: MoO₂Cl₂ [dichlorodioxomolybdenum] on a layer of aniline on each surface", "what_changes": "the surface"}, {"series": "Selective deposition: each precursor on a layer of aniline on bare WC(0001), ending in W", "what_changes": "the precursor"}, {"series": "Selective deposition: MoO₂Cl₂ [dichlorodioxomolybdenum] on a layer of each inhibitor on bare WC(0001), ending in W", "what_changes": "the inhibitor"}], "method": {"slab": "The slab was cut from the bulk crystal, with 7 atomic layers, and W outermost on both sides. The lowest 3 are held at the bulk's places. Learned potentials proposed the layer's packing. For this record DFT relaxed all but the 36 held atoms of the slab's 123 (W₄₈C₅₄H₁₈N₃), in a periodic cell of 10.07 by 10.07 Å at 120° (0.88 nm²) that is 30 Å high. Those atoms and that height are the full layer's.", "dft": "Plane-wave PAW DFT, with a cutoff of 540 eV (around which the plane waves fade out), a 2×2 mesh of k-points shifted from Γ by 0.5 and 0.5 of a step, Gaussian smearing of 0.2 eV and a dipole correction. Each gas is one molecule in a box, at the same cutoff. Structures were converged on r²SCAN+rVV10's own forces, to 0.05 eV/Å, or at worst 0.1, unless a doubt says otherwise, by our optimiser, in which a learned potential only chooses the next point. Each energy is then a single point with a search for lower electronic states, magnetic ones included. The values in optB88-vdW and rev-vdW-DF2 are such single points on r²SCAN+rVV10's structures, and not those methods' own minima or saddles.", "search": "The structures were proposed by the potential PET-MAD (PET-MAD-S 1.6, learned from r²SCAN without spin), with D3(BJ) added. For binding, the whole precursor was dropped on the layer from up to 32 starts, and the lowest were briefly annealed with the layer. A reaction's own start counts as bound too, unless the potential's way in to it has a hump that would hinder it. A lower start behind such a hump is noted, or listed as a reaction if it binds by over 1.8 eV. Each search's energies count from the lowest, in DFT, of a few forms of the layer alone, among them any lower one that it had itself made. These reactions were searched, unless a note says otherwise: the sort that is fastest on the clean face and up to two others, at the roomiest places that the layer leaves, and the likeliest of a few sorts of attack on the inhibitor. For each, the precursor was lowered into the layer from up to 32 starts, held with its bonds half made, and annealed. The lowest structures were climbed to saddles, or scanned along those bonds. Where the top was low, the precursor was also drawn back out by stages, to look for a higher point on its way in. DFT then converged the best path's top and its products, but didn't follow the path between them. A saddle has a negative curvature in DFT along the reacting bonds, and may have soft unstable motions besides. Where none was reached, the top is a structure that springs held, without the springs' energy, which can lie above or below the true saddle. Where the way in has a top too, the values are for the one whose free energy at 500 K is estimated to be higher, and each rate takes whichever is higher by its own method and temperature. A second learned potential also annealed some of the best structures, and its structure is used where DFT found that clearly lower. A lower pose or path, or another reaction altogether, may exist.", "warnings": "The optimiser's points go through the program's interface for dynamics, which can warn of a trajectory's energy whenever the search jumps to an unrelated structure. A real change of electronic state at a given structure shows against its single point, and is then listed as a doubt.", "states": "All of these are r²SCAN+rVV10's, unless a key names another method. An atom's number is its place in the cell, and a bonded neighbour is any atom within about 1.3 times the sum of the covalent radii, which at a saddle can be a mere contact. Energies count from the surface before the step, with any arriving gas far away. Atoms' moments are Hirshfeld's. The dipole is the whole cell's, and is positive where its positive end is on top. The room above a site is the mean distance to the inhibitors' nearest heavy atom from points 1.5, 3 and 4.5 Å above it, each counted up to 6 Å. Positions are those of the precursor and the atoms that hold it, with the vacuum along +z.", "rates": "Rates are by transition-state theory, from each named method's energies on r²SCAN+rVV10's structures, with a value for each temperature. The spread is the range of the methods' logarithms. rev-vdW-DF2 and optB88-vdW are close kin, so their agreement shows little. Gases are ideal, with their translation, rigid rotation, symmetry number and spin. Vibrations from the clean face are r²SCAN+rVV10's harmonic ones for the same sort of state without the inhibitor, so they leave out any entropy that crowding takes. Estimated vibrations come from a rule of ours, which turns a gas's rigid motions into soft vibrations and is fitted to calculated ones, so their prefactors are only typical ones. On 919 calculated states, most of them outside that fit, it misses the free energy's thermal part by 12% on average (about 13-fold in a rate at 280 °C), and by far more with bulky ligands, so it's shifted to match a like calculated state where there is one. Every site is taken to cover 0.2 nm², to match the calculated one, to ignore its neighbours and to trap each molecule that strikes it while it's empty. Desorption follows from that by detailed balance. “At once” marks a constant over kT/h, about 10¹³ s⁻¹, where this theory fails and no spread is given. A reaction's rate is how fast an unreacted site is converted for good, if that were its only reaction. A product can fall back until its by-product leaves, or until a further step uses it up, which is assumed to take a second. Only the time that a site spends unreacted is counted, so a rate can exceed that step's. A reaction with no barrier, whose product lies below the bound molecule, is taken straight from the gas, with no wait as that molecule, so its rate is an upper limit. The rate includes the wait for a molecule, so it can't exceed the collisions, and methods that all reach that limit may still differ on the barrier. Tunnelling, other conformers and a weakly bound molecule's free gliding are left out, so the spread isn't the whole error. These are single steps on an ideal face, and not rates of growth. An unbonded top on the way in has a loose molecule's estimate, plus 0.14 eV at 500 K, which is the mean excess of six such tops' own vibrations on oxides."}, "known_errors": ["This method's transition states missed our check against measurements: r²SCAN+rVV10 put 18 of 19, mostly of small molecules on silicon and metals, lower against the gas than experiments do, and was off by 0.38 eV on average (76% of their mean size, or 3.7 decades in a rate at 250 °C), and rev-vdW-DF2 by 0.30 eV (59%). A second check judged r²SCAN+rVV10's mean errors by pass marks that we fixed beforehand. Its measurements are mostly of small molecules, and its desorptions mostly of weakly bound ones, near 200 K. The 55 free-energy barriers to desorption from metals were 22% off, mostly too high, which passes, but is no better than guessing one value for all (rev-vdW-DF2 was 30% off, mostly too low, and misses). Without Au and Ag r²SCAN+rVV10's error is 32%, which would miss. The 31 on bare oxides and graphite were 18% off, which passes (rev-vdW-DF2 was 29% off, and misses). The 20 prefactors of desorption were 1.5 decades off, mostly too high, which only just passes, but is no better than guessing one value for all. The 16 free-energy barriers to a first reaction on metals were 26% off, mostly too low, which misses (rev-vdW-DF2 was 26% off, mostly too low, and misses). The 14 free-energy barriers to a layer's decomposition on metals were 51% off, mostly too high, which misses, and is no better than guessing one value for all (rev-vdW-DF2 was 50% off, and misses). The worst was four times too high, in a perfect layer that left its fragments no free site, and 3 more layers gave no value. The 10 chances that a precursor reacts at a collision were 4.2 decades off, too high in 8, which misses, and is no better than guessing one value for all (rev-vdW-DF2 was 4.0 decades off, too high in 8, and misses). About half of those references are our estimates from the dose that saturates a face, whereas the calculation is for its best site. The 12 chances that H₂ or CH₄ reacts at a collision with a metal were 1.6 decades off, too high in 12, which passes (rev-vdW-DF2 was 1.0 decades off, too high in 10, and passes). The 43 full layers' densities were 27% off, which misses. On metals the outcome was right for 42 of 43 molecules that react on heating, and 18 of 27 that leave whole, which misses. Another 5 of its slowest cases hadn't ended. No rate was checked for a precursor of Mo, Ru or Hf, on a native oxide, or for any precursor on a layer.", "The layer is one packing in a small periodic cell, on an ideal slab, and a missing molecule repeats in every cell. A real layer has a range of gaps, and boundaries and dirt, and can spread aside to make room. A co-reactant can also change it, as by hydrolysing a silane's remaining ligands. So these numbers don't say whether a real film grows. No barrier in a layer has been checked against a measurement.", "Forty cases on layers were searched again, from another seed and with twice the effort. In r²SCAN+rVV10, 76 bound states moved by 0.06 eV on average (5% of the binding), and three were lower by 0.2 to 0.9 eV. 126 reactions' tops moved by 0.15 eV (13% of their mean distance from the gas's level): 12 were lower by 0.2 to 1.3 eV, and 14 higher by 0.2 to 1.0. So the fastest rate at 250 °C moved over a hundredfold on 17 of 75 faces. Both searches share their potentials and their rules for sites, and can miss the same path.", "Outside the rates, energies are electronic ones, extrapolated to no smearing, with no zero-point, thermal or entropy terms and no spin–orbit coupling. They hold for this slab and coverage, and the slab's size wasn't varied for this case.", "These are calculated steps on ideal slabs, and no forecast of whether or where a film grows, even where the methods agree. A rule that we built on such steps called 22 of 50 published cases of selective deposition rightly (44%), where always saying “no selectivity” gets 25."], "on_the_layer_with_one_molecule_missing": {"the_layer_alone": {"room_above_the_roomiest_site_Å": 3.3, "work_function_eV": 3.09, "dipole_e_Å": 0.98}, "binding": {"value": {"quantity": "adsorption energy of the whole precursor, which is negative where it binds", "eV": {"r²SCAN+rVV10": -4.68, "optB88-vdW": -4.38, "rev-vdW-DF2": -4.37}, "agreement": "The slab's 3 methods with dispersion agree on the sign, and span 0.31 eV, or 7% of r²SCAN+rVV10's value."}, "held_by": "bonding of its O to the face's W, bonding of its Cl to the face's W and hydrogen bonding of its O to an inhibitor's H", "shortest_distances_Å": {"its Cl to the face's W": 2.54, "its O to the face's W": 2.08}, "height_of_its_Mo_above_the_undisturbed_layer's_highest_heavy_atom_Å": -1.3, "bader_charge_of_the_bound_molecule_e": -1.61}, "reactions": [{"sort": "scission of its Mo–Cl bond", "equation": "MoO₂Cl₂ → MoO₂Cl* + Cl*", "outcome": "No barrier to the change of bonds was calculated, since in the learned potential this path's top lay over 0.4 eV under the gas, and the precursor didn't stay whole at its start.", "values": [{"quantity": "reaction energy with all the products on the surface, from the layer and the gas apart", "eV": {"r²SCAN+rVV10": -5.03, "optB88-vdW": -4.91, "rev-vdW-DF2": -4.78}, "agreement": "The slab's 3 methods with dispersion agree on the sign, and span 0.25 eV, or 5% of r²SCAN+rVV10's value."}], "states": [{"state": "the products on the surface", "energy_eV": -5.03, "lengths_Å": {"Mo111–Cl114": 3.54, "Mo111–W75": 4.17, "Cl114–W75": 2.4}, "height_of_its_Mo_above_the_undisturbed_layer's_highest_heavy_atom_Å": -1.4, "bonded_neighbours_Å": {"W75": "C63 2.18, C68 2.18, C72 2.20, Cl114 2.40", "Cl114": "W75 2.40"}, "bader_charges_e": {"W75": 1.09, "Mo111": 1.58, "Cl114": -0.63}, "work_function_eV": 4.6, "dipole_e_Å": 0.25}], "positions_Å": {"the products on the surface": "C63 1.66 -0.01 13.10; C68 -0.84 -1.46 13.16; C72 -0.84 1.44 13.12; W73 2.57 -4.36 14.50; W74 2.52 -1.41 14.53; W75 0.03 -0.01 14.54; W83 0.00 -2.94 14.55; Mo111 1.91 -3.08 16.64; O112 2.63 -1.41 16.56; O113 0.10 -3.04 16.63; Cl114 0.12 -0.04 16.94; Cl115 2.37 -3.68 18.91"}}, {"sort": "the reaction of a pose as DFT relaxed it", "equation": "MoO₂Cl₂ → its products* (Mo–Cl parted)", "outcome": "A pose that the learned potential had reached from the gas, with springs keeping the precursor whole, reacted as DFT relaxed it. No barrier before that pose was searched for.", "values": [{"quantity": "reaction energy with all the products on the surface, from the layer and the gas apart", "eV": {"r²SCAN+rVV10": -5.03, "optB88-vdW": -4.92, "rev-vdW-DF2": -4.78}, "agreement": "The slab's 3 methods with dispersion agree on the sign, and span 0.25 eV, or 5% of r²SCAN+rVV10's value."}], "states": [{"state": "the products on the surface", "energy_eV": -5.03, "height_of_its_Mo_above_the_undisturbed_layer's_highest_heavy_atom_Å": -1.4, "bader_charges_e": {"Mo111": 1.58}, "work_function_eV": 4.59, "dipole_e_Å": 0.25}]}], "not_searched": ["No further reaction was searched, since in the learned potential the precursor reacts freely with the face itself."], "note_on_the_rates": "The bound precursor hardly leaves at these temperatures, so its metal is taken up however slowly it then reacts.", "rates": {"celsius": [250, 400, 550], "gas_pressure_Pa": 10, "log10_collisions_with_a_site_per_second": [4.2, 4.2, 4.1], "the_whole_molecule": {"vibrations": "estimated", "entropy_of_adsorption_J_per_mol_K_at_400_C_and_1_bar": -200, "desorption": {"log10_prefactor_per_second_at_400_C": 18.4, "arrhenius_activation_energy_eV_at_400_C": {"r²SCAN+rVV10": 4.55, "rev-vdW-DF2": 4.24, "optB88-vdW": 4.25}, "log10_rate_constant_per_second": {"r²SCAN+rVV10": [-25.5, -15.7, -9.5], "rev-vdW-DF2": [-22.5, -13.3, -7.6], "optB88-vdW": [-22.5, -13.4, -7.6], "spread": [3.0, 2.4, 1.9]}}, "log10_share_of_sites_taken_if_it_did_not_react": {"r²SCAN+rVV10": [0.0, 0.0, 0.0], "rev-vdW-DF2": [0.0, 0.0, 0.0], "optB88-vdW": [0.0, 0.0, 0.0], "spread": [0.0, 0.0, 0.0]}}, "reactions": [{"equation": "MoO₂Cl₂ → MoO₂Cl* + Cl*", "note": "No barrier was found on the path to its product, so its rate is an upper limit.", "vibrations": "from the clean face and estimated", "log10_chance_that_a_colliding_molecule_reacts_before_it_leaves": {"r²SCAN+rVV10": [0.0, 0.0, 0.0], "rev-vdW-DF2": [0.0, 0.0, 0.0], "optB88-vdW": [0.0, 0.0, 0.0], "spread": [0.0, 0.0, 0.0]}, "log10_rate_per_site_per_second_if_it_were_the_only_reaction": {"r²SCAN+rVV10": [4.2, 4.2, 4.1], "rev-vdW-DF2": [4.2, 4.2, 4.1], "optB88-vdW": [4.2, 4.2, 4.1], "spread": [0.0, 0.0, 0.0]}}, {"equation": "MoO₂Cl₂ → its products* (Mo–Cl parted)", "note": "No barrier was found on the path to its product, so its rate is an upper limit.", "vibrations": "estimated", "log10_chance_that_a_colliding_molecule_reacts_before_it_leaves": {"r²SCAN+rVV10": [0.0, 0.0, 0.0], "rev-vdW-DF2": [0.0, 0.0, 0.0], "optB88-vdW": [0.0, 0.0, 0.0], "spread": [0.0, 0.0, 0.0]}, "log10_rate_per_site_per_second_if_it_were_the_only_reaction": {"r²SCAN+rVV10": [4.2, 4.2, 4.1], "rev-vdW-DF2": [4.2, 4.2, 4.1], "optB88-vdW": [4.2, 4.2, 4.1], "spread": [0.0, 0.0, 0.0]}}]}}, "run_times": ["annealing of the layer with the learned potential PET-MAD and D3(BJ), 2 runs (110 to 123 atoms): 216 to 370 s each on 16 vCPUs (AMD EPYC).", "search for the precursor's poses on the layer with the learned potential PET-MAD and D3(BJ), 2 runs (115 to 128 atoms): 339 to 384 s each on 16 vCPUs (Intel Xeon).", "search for the precursor's reaction in the layer with the learned potential PET-MAD and D3(BJ), 4 runs (115 to 128 atoms): 1,300 to 2,156 s each on 16 vCPUs (AMD EPYC, Intel Xeon).", "r²SCAN+rVV10 relaxation of a molecule in the DFT code, with the learned potential PET-MAD choosing the steps, 2 runs (2 to 5 atoms): 15 to 22 s each on 8 vCPUs (AMD EPYC).", "r²SCAN+rVV10 single point of a molecule in the DFT code, with a search for lower electronic states, 2 runs (2 to 5 atoms): 16 to 33 s each on 8 vCPUs (AMD EPYC).", "r²SCAN+rVV10 relaxation, with the learned potential PET-MAD choosing the steps, 18 runs (110 to 128 atoms): 45 to 1,533 s each on 16 vCPUs (AMD EPYC, Intel Xeon).", "anneals by molecular dynamics, and relaxations with a learned potential, and not DFT, 7 runs (115 to 128 atoms): 60 to 110 s each on one shared H100.", "r²SCAN+rVV10 single point, with a search for lower electronic states, 18 runs (110 to 128 atoms): 303 to 984 s each on 16 vCPUs (AMD EPYC, Intel Xeon).", "r²SCAN+rVV10 search for a saddle in the DFT code, with the learned potential PET-MAD choosing the steps, 4 runs (128 atoms): 229 to 1,730 s each on 16 vCPUs (AMD EPYC, Intel Xeon).", "r²SCAN+rVV10 held relaxation, with the learned potential PET-MAD choosing the steps, 5 runs (128 atoms): 184 to 620 s each on 16 vCPUs (AMD EPYC, Intel Xeon).", "rev-vdW-DF2 single point, with a search for lower electronic states, 14 runs (110 to 128 atoms): 163 to 1,447 s each on 16 vCPUs (AMD EPYC, Intel Xeon).", "optB88-vdW single point, with a search for lower electronic states, 14 runs (110 to 128 atoms): 183 to 1,115 s each on 16 vCPUs (AMD EPYC, Intel Xeon).", "rev-vdW-DF2 single point of a molecule in the DFT code, with a search for lower electronic states, 2 runs (2 to 5 atoms): 15 to 16 s each on 8 vCPUs (AMD EPYC).", "optB88-vdW single point of a molecule in the DFT code, with a search for lower electronic states, 2 runs (2 to 5 atoms): 11 to 15 s each on 8 vCPUs (AMD EPYC)."]}